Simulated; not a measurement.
{"material": "amorphous As₂₉Se₇₁", "family": "selector and phase-change alloys", "design": {"base": "Se", "second": "As", "second_percent": 29, "third": null, "third_percent": 0, "fourth": null, "fourth_percent": 0}, "nominal_atomic_percent": {"As": 29.0, "Se": 71.0}, "method": "One cell of this glass, which learned potentials quenched from the melt and DFT then relaxed. One cell's values scatter about the glass's. The melts were cooled under a load, which was chosen to bring six trial glasses near their measured densities. So fast a quench leaves more disorder than a real glass has, and the composition may really crystallise or unmix. VASP then calculated the cells in r²SCAN+rVV10 at one k-point, without spin. A cell counts as relaxed if no force is over 0.15 eV/Å. A learned potential proposes how the ions follow a strain or a field, and directions in which it slides are pinned. That can leave one cell's modulus a fifth too high. The moduli are Voigt's averages, an upper bound. Neighbours are counted within 0.4 Å of the sum of their covalent radii but not across four-membered rings, and their means are over the atoms. The mean bond length averages each kind of bond's median. The formation energy is from the elements' crystals and molecules, whose runs had their own cutoff and k-meshes, with no correction. The electrons' responses are plain r²SCAN's. The spectrum is of independent electrons on a finer mesh, with the empty bands raised by HSE06's shift. Tauc's line is fitted where α is 100,000 to 400,000 per cm. The index is at 1550 nm, from that spectrum alone. The index leaves out the defects' absorption, below the Tauc gap or under 0.25 eV in r²SCAN. A nearly gapless cell's index can be a fifth from the others'.", "check_against_measurements": {"summary": "Against measurements on chalcogenide films and glasses, this method's mean error, and its root-mean-square error in a change, were: density 3% low and 4% (32 cases, and 1 with no value); Young's modulus 14% low and 20% (32 cases); index 7% high and 11% (18 cases); dielectric constant κ 4% high and 24% (8 cases, and 2 with no value); Tauc gap 22% low and 29% (27 cases). Over amorphous materials of all sorts, they were 1% high and 2% for 50 bond lengths, and 1% high and 13% for 53 coordination numbers. Between like materials the Tauc gap did no better than predicting no change. There were too few cases to judge dielectric constant κ. No formation energy or thermal conductivity was compared.", "properties": {"density": {"bar": "met", "least_change_taken_as_resolved": "10%"}, "Young's modulus": {"bar": "missed, with an error in a change of 20%, against a bar of 13% and 44% for predicting no change", "least_change_taken_as_resolved": "22%"}, "refractive index": {"bar": "missed, with an error in a change of 11%, against a bar of 3.5% and 22% for predicting no change", "least_change_taken_as_resolved": "13%"}, "mean bond length": {"bar": "missed, with an error in a change of 2.7% among films, against a bar of 2% and 22% for predicting no change", "least_change_taken_as_resolved": "4%"}, "mean coordination number": {"bar": "missed, with an error in a change of 13% (15% among films), against a bar of 10% and 69% for predicting no change", "least_change_taken_as_resolved": "17%"}}, "failed": {"Tauc gap, between like materials": "an error in a change of 29%, against a bar of 9% and 24% for predicting no change"}}, "atoms_in_the_cell": {"As": 30, "Se": 73}, "density_g_per_cm3": 4.255, "youngs_modulus_gpa": 13.409, "mean_coordination": 2.291, "mean_bond_length_angstrom": 2.406, "formation_energy_ev_per_atom": -0.007, "static_dielectric_constant": 10.201, "refractive_index": 2.708, "tauc_gap_ev": 1.508, "bulk_modulus_gpa": 11.666, "shear_modulus_gpa": 5.124, "electronic_dielectric_constant": 7.131, "hse06_gap_between_levels_at_gamma_ev": 1.65, "failures": [], "structure_from_the_learned_potential": {"cubic_cell_side_angstrom": 14.508, "positions_angstrom": {"As": [[3.687, 1.809, 9.633], [2.098, 8.153, 5.158], [11.253, 0.131, 6.772], [3.218, 10.223, 2.751], [7.494, 14.43, 13.189], [14.05, 6.646, 10.772], [5.559, 3.038, 2.185], [13.601, 2.209, 5.065], [8.865, 2.877, 11.17], [3.157, 14.237, 1.033], [6.088, 0.146, 4.18], [10.988, 5.513, 2.208], [13.863, 5.754, 4.291], [1.864, 7.543, 0.855], [14.177, 13.193, 4.623], [13.601, 1.945, 13.959], [11.058, 9.529, 14.018], [1.341, 13.845, 10.069], [2.043, 3.846, 0.767], [3.455, 8.644, 8.41], [11.254, 5.405, 9.604], [11.446, 7.524, 6.51], [7.652, 5.014, 14.455], [2.78, 4.954, 7.667], [8.38, 4.787, 4.492], [4.477, 11.268, 4.633], [9.433, 2.933, 7.614], [7.524, 9.44, 13.974], [4.933, 7.094, 14.354], [10.366, 2.008, 13.563]], "Se": [[9.508, 5.896, 13.209], [1.024, 9.698, 3.618], [6.262, 6.879, 7.725], [12.594, 2.101, 7.256], [6.607, 12.974, 11.484], [11.811, 1.228, 0.857], [14.419, 8.918, 13.097], [7.973, 4.687, 9.945], [6.807, 3.135, 5.101], [13.155, 10.697, 13.985], [2.815, 6.728, 13.285], [3.657, 2.733, 7.435], [6.315, 6.042, 12.708], [9.48, 3.659, 2.641], [10.206, 10.615, 12.038], [4.449, 13.547, 12.189], [7.132, 3.682, 7.763], [9.796, 14.348, 12.566], [11.747, 7.236, 11.104], [4.408, 3.712, 10.866], [1.334, 1.745, 10.097], [5.158, 9.379, 13.594], [2.424, 13.321, 7.917], [0.922, 10.319, 10.279], [9.367, 1.31, 9.421], [12.048, 10.649, 8.396], [9.329, 1.296, 5.833], [4.285, 3.276, 0.113], [2.153, 0.751, 13.51], [0.834, 0.614, 5.511], [14.142, 13.673, 2.254], [12.552, 12.114, 10.182], [6.704, 6.128, 3.35], [10.165, 10.93, 1.259], [13.559, 5.43, 8.725], [0.562, 4.066, 5.508], [12.182, 2.35, 12.039], [7.965, 13.162, 8.253], [6.323, 0.768, 1.857], [2.381, 5.693, 2.297], [13.61, 13.965, 9.18], [2.258, 9.938, 6.751], [8.628, 11.38, 6.76], [9.745, 8.493, 5.098], [11.353, 5.007, 14.354], [6.846, 2.135, 12.243], [4.357, 12.489, 14.328], [13.184, 4.452, 2.366], [14.097, 7.158, 0.153], [4.153, 8.258, 3.879], [6.026, 14.086, 7.483], [1.485, 12.521, 1.389], [7.965, 11.648, 0.118], [4.556, 6.089, 6.362], [3.309, 10.125, 10.313], [8.312, 9.313, 11.651], [11.735, 5.407, 5.377], [11.054, 10.419, 4.629], [5.719, 9.202, 7.865], [1.849, 2.22, 2.537], [6.318, 11.091, 3.053], [7.613, 12.76, 4.031], [11.887, 13.964, 4.524], [0.018, 14.339, 13.258], [9.737, 10.331, 8.541], [7.909, 6.894, 1.514], [3.928, 13.585, 4.186], [0.218, 8.374, 9.181], [9.851, 6.565, 8.008], [4.502, 12.484, 8.563], [3.019, 5.426, 9.987], [12.212, 10.002, 2.698], [3.764, 2.826, 3.802]]}}, "structure_relaxed_by_dft": {"cubic_cell_side_angstrom": 14.623, "positions_angstrom": {"As": [[3.643, 2.228, 9.411], [1.675, 8.666, 5.439], [11.445, 0.0, 6.659], [4.039, 9.11, 3.097], [7.314, 0.644, 13.254], [13.983, 6.584, 10.819], [5.678, 2.745, 2.146], [13.838, 2.174, 4.724], [8.895, 2.743, 10.946], [2.994, 14.132, 0.621], [6.081, 14.257, 4.014], [11.022, 5.715, 2.398], [13.922, 5.844, 4.519], [2.091, 7.407, 0.673], [14.304, 13.236, 4.421], [13.759, 2.273, 13.924], [11.255, 9.599, 14.352], [1.315, 14.348, 9.888], [2.282, 3.75, 0.501], [3.379, 9.192, 8.397], [10.969, 5.501, 9.96], [11.421, 7.582, 6.792], [7.831, 5.003, 0.037], [3.311, 5.674, 7.66], [8.157, 4.703, 4.532], [5.23, 10.748, 4.613], [9.516, 2.888, 7.102], [7.36, 9.659, 14.12], [5.035, 7.064, 14.132], [10.404, 2.454, 13.955]], "Se": [[9.545, 6.185, 13.488], [1.73, 9.825, 3.316], [5.992, 7.684, 9.609], [12.635, 2.151, 6.821], [7.08, 12.895, 12.645], [12.056, 1.639, 0.895], [14.552, 8.765, 13.094], [7.754, 4.439, 9.782], [6.812, 2.799, 4.884], [13.457, 10.55, 14.161], [2.902, 6.566, 13.173], [3.642, 3.329, 7.252], [6.51, 5.776, 12.755], [9.54, 3.797, 2.748], [10.412, 10.952, 12.556], [4.583, 12.73, 12.116], [7.198, 3.24, 7.721], [9.648, 0.194, 13.441], [11.779, 7.461, 11.167], [4.124, 4.101, 10.798], [1.273, 2.13, 9.811], [5.295, 9.179, 12.983], [2.55, 13.875, 7.805], [0.314, 10.112, 9.909], [10.435, 2.068, 9.226], [12.252, 11.051, 8.78], [9.298, 0.79, 5.864], [4.529, 3.066, 14.591], [2.172, 0.762, 13.285], [0.88, 0.521, 5.327], [14.1, 13.815, 2.078], [12.647, 12.759, 10.397], [6.397, 5.947, 3.281], [10.762, 11.273, 1.398], [13.205, 4.981, 9.171], [0.58, 4.037, 5.464], [12.084, 2.695, 12.228], [7.98, 13.437, 8.958], [6.257, 0.389, 1.747], [2.567, 5.541, 2.113], [13.657, 14.408, 9.074], [2.594, 10.588, 6.591], [8.756, 11.675, 7.449], [9.758, 8.61, 5.355], [11.497, 5.477, 0.011], [6.994, 1.241, 10.926], [3.755, 12.018, 14.105], [13.208, 4.663, 2.529], [14.403, 7.035, 0.094], [3.697, 7.467, 4.842], [6.181, 14.21, 7.77], [1.165, 12.622, 1.0], [7.09, 11.99, 0.222], [5.718, 6.206, 7.852], [2.642, 10.309, 10.391], [8.411, 9.84, 11.976], [11.806, 5.497, 5.629], [10.973, 10.588, 4.967], [5.669, 9.844, 8.656], [1.935, 2.099, 2.236], [7.189, 10.738, 3.092], [7.971, 12.694, 4.114], [11.994, 13.999, 4.39], [14.549, 0.155, 13.067], [9.996, 10.438, 8.97], [7.711, 6.871, 1.605], [4.224, 12.722, 3.696], [0.06, 7.987, 8.95], [9.73, 6.471, 8.098], [4.441, 12.799, 8.72], [2.577, 5.638, 9.925], [12.225, 10.328, 3.014], [3.78, 2.635, 3.642]]}}, "run_times": ["melt and quench on a learned NEP in LAMMPS, and an anneal on PET-MAD-S 1.6, 6 runs (97 to 103 atoms): 932 to 997 s each on 4 vCPUs (AMD EPYC).", "r²SCAN+rVV10 relaxation in VASP, 6 runs (97 to 103 atoms): 521 to 2,080 s each on 16 vCPUs (AMD EPYC, Intel Xeon).", "r²SCAN response to a field in VASP, with no result, 2 runs: 117 to 140 s each on 16 vCPUs (AMD EPYC).", "r²SCAN+rVV10 elastic constants in VASP, 5 runs (97 to 103 atoms): 762 to 1,437 s each on 16 vCPUs (AMD EPYC, Intel Xeon).", "HSE06 levels in VASP, 4 runs (97 to 103 atoms): 201 to 1,986 s each on 16 vCPUs (AMD EPYC, Intel Xeon).", "r²SCAN optical spectrum in VASP, 4 runs (97 to 103 atoms): 475 to 804 s each on 16 vCPUs (AMD EPYC, Intel Xeon).", "r²SCAN response to a field in VASP, 2 runs (97 to 103 atoms): 1,761 to 3,741 s each on 16 vCPUs (AMD EPYC, Intel Xeon).", "r²SCAN+rVV10 force constants in VASP, 2 runs (97 to 103 atoms): 433 to 703 s each on 16 vCPUs (AMD EPYC, Intel Xeon).", "r²SCAN+rVV10 elastic constants in VASP, with no result: 1,114 s on 16 vCPUs (AMD EPYC)."]}